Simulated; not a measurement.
{"formula": "Rb2NaYCl6", "space_group": "P2_1/c", "property": "Bader charges", "method": {"name": "r²SCAN+rVV10, with Bader's analysis of the density", "program": "our DFT code", "known_error": "In our tests on over 100 crystals, our DFT code's and VASP's mean charges of an element differed by 0.01 e in the median, and by about 0.3 e at most, in perchlorates, where our DFT code's match a calculation with all the electrons."}, "notes": ["A Bader charge is not an oxidation state: in a salt it's usually smaller, and in an alloy it also counts how the atoms share the space.", "Our own script averages the atoms' charges, and gives any maximum of the density on a bond between two like atoms of a non-metal or metalloid to those atoms.", "The remaining notes are on the crystal's structure and ground state.", "The gap of a halide in r²SCAN+rVV10 is typically 25 to 35% too narrow, by our tests."], "caution": "The crystal's structure or ground state is in some doubt; see the notes after the results.", "structure": {"cell": {"a": 7.32, "b": 7.499, "c": 12.782, "beta": 124.66}, "sites": [["Rb", "4e", 0.2359, 0.0519, 0.7497], ["Na", "2a", 0, 0, 0], ["Y", "2d", 0.5, 0, 0.5], ["Cl", "4e", 0.1751, 0.2003, 0.4654], ["Cl", "4e", 0.2685, 0.7115, 0.467], ["Cl", "4e", 0.3209, 0.009, 0.2546]], "relaxed_in": "r²SCAN+rVV10", "starting_structure": "a calculated one from the Alexandria database"}, "values": {"mean_charges_e": {"Rb": 0.88, "Na": 0.88, "Y": 2.18, "Cl": -0.8}, "mean_basin_volumes_Å3": {"Rb": 28.6, "Na": 8.8, "Y": 13.7, "Cl": 34.8}}, "ground_state": {"method": "r²SCAN+rVV10", "program": "our DFT code", "energy_above_hull_meV_per_atom": 0, "magnetic_order": "none"}, "notes_on_the_results": {"notes": ["The remaining notes are on the crystal's structure and ground state.", "Learned potentials relaxed some other structures of this formula and put them higher, and DFT didn't calculate them, so one may still be lower."]}, "run_times": {"this_property": ["Our DFT code, r²SCAN+rVV10 single point with Bader charges (20 atoms, 72 k-points): 22 s on 16 vCPUs (Intel Xeon)."]}}